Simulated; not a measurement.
{"material": "amorphous SiO₂/largely crystalline HfO₂ with an oxide layer of 50% Ba and 50% Bi", "family": "dipole layers between amorphous silica and largely crystalline hafnia", "design": {"dopant": "Ba", "codopant": "Bi", "share": 50}, "added_cations_1e14_per_cm2": {"Ba": 3.63, "Bi": 3.63}, "method": "Learned potentials made this structure. NEP89 quenched the two films, and PET-MAD relaxed them, and then, with every mass set to 25 u, melted the middle of the stack at 5000 K, held it at 3200 K for 4.5 ps, cooled it to 1400 K in 9 ps and then to 100 K, and relaxed it. r²SCAN at 500 eV (PAW, Γ point, dipole correction) then relaxed it for up to 12 steps, towards 0.12 eV/Å. Atoms tagged 0 stayed where the potentials put them, and those tagged 2 moved as one body. The undoped stacks' and crystalline oxides' values were calculated beforehand in the DFT code, with the same PAW files. A threshold shift is the vacuum step of a blank, which is the same stack with a layer of HfO₂, less this stack's.", "check_against_measurements": "This method missed its check: for six elements, differences between mean shifts were 0.32 V off, where 0.25 was allowed and predicting no change gives 0.44. That supports a large change's direction, and not its size. The other quantities are unchecked. No measured shift was compared for Ba. No measured shift was compared for Bi.", "limits": "There is no silicon channel, gate metal or fixed charge, and the layer was put at the interface by hand. The potentials have no explicit long-range electrostatics. PET-MAD's energies favour large dipoles more than r²SCAN's do, so it probably exaggerates differences between layers. The slab's free faces can set its gap. The melt's height is fixed by an assumed volume for each oxide, which the added thickness mostly repeats.", "note": "This is one small glass. Its step scatters from glass to glass by 0.6 to 1.2 V, depending on the layer, so only the mean of many is a prediction. A state's shares are as the DFT code divides it among the atoms, and another division would give other shares.", "zero_of_the_shifts": "The blank only adds HfO₂ to HfO₂, which should shift nothing, yet its vacuum step lies 0.26 ± 0.05 V from that of the stack with no layer, for an unknown cause. So the zero of these shifts is unsure by about that much, and those from the blank were mostly more negative than the measured ones.", "threshold_shift_of_all_cells_V": {"mean": -1.156, "standard_error": 0.077, "cells": 127, "mean_from_the_stack_with_no_layer": -0.893}, "r2SCAN": {"vacuum_step_hafnia_less_silica_eV": -0.001, "slab_gap_eV": 3.277, "highest_filled_state_shares": {"Si": 0.0, "O": 0.81, "Hf": 0.04, "Bi": 0.14, "Ba": 0.01}, "lowest_empty_state_shares": {"Si": 0.03, "O": 0.46, "Hf": 0.02, "Bi": 0.44, "Ba": 0.05}, "threshold_shift_V": -1.543, "largest_force_left_eV_per_angstrom": 0.057, "dopants": {"Ba": {"effective_coordination_number": 4.65, "oxygen_bond_angstrom": 2.633, "share_of_its_oxygens_on_Si": 0.2, "share_of_its_oxygens_on_Hf": 0.8}, "Bi": {"effective_coordination_number": 3.89, "oxygen_bond_angstrom": 2.194, "share_of_its_oxygens_on_Si": 0.36, "share_of_its_oxygens_on_Hf": 0.5}}, "Si_O_Si_bridges": 44, "oxygens_on_one_Si": 8, "O_O_bonds": 0}, "structure_from_the_learned_potentials": {"cell_angstrom": [10.5, 10.5, 30.0], "elements": "Si O Si Si Si O O O O Si O O Si O O O O O Si O O Si O O Si Si O Si O Si O O O O Si O O Si O Si O O O Si Si O Si Si Si O Si O O O Si O O O O O O O O Si O O O O O Si O O Hf O Hf O O O O O O Hf O O O Hf Hf O Hf O O Hf Hf Hf O O Hf O Hf O O Hf Hf Hf O Hf O O O Hf O O Hf Hf Hf O O O O O O Hf O O Hf O O O O O O O O O O Hf O O Hf Hf O O O O O O O Bi O Bi O Bi Bi O Ba O Ba O Ba O O Ba", "tags": "000010011100010000011100110110011101101110000110110000111001101111001000221212122212212122222111211121122122221122122121122111222221111112111111111111111111111111", "positions_angstrom": [[8.664, 9.329, 6.411], [10.185, 8.838, 6.35], [7.684, 6.596, 6.264], [7.259, 2.282, 8.69], [7.963, 8.595, 11.846], [2.057, 10.131, 6.332], [5.978, 1.662, 7.896], [2.762, 5.372, 11.344], [4.257, 7.415, 12.196], [2.769, 2.361, 9.266], [9.453, 3.037, 5.417], [3.985, 9.291, 7.807], [4.941, 5.082, 6.437], [10.113, 10.259, 9.756], [10.035, 4.465, 7.666], [1.264, 8.725, 8.395], [8.048, 9.364, 7.931], [1.68, 3.224, 8.463], [7.469, 8.053, 8.73], [2.997, 9.801, 13.545], [3.547, 7.327, 9.657], [1.687, 9.885, 12.651], [6.226, 5.941, 5.921], [8.746, 0.332, 5.8], [5.244, 4.369, 9.37], [3.925, 6.434, 10.957], [8.416, 2.32, 7.574], [9.052, 0.64, 10.611], [4.115, 3.211, 9.575], [5.539, 1.998, 6.35], [4.389, 0.881, 6.08], [0.571, 6.048, 12.57], [0.237, 7.787, 10.594], [7.781, 1.286, 9.865], [3.386, 0.126, 7.121], [1.045, 3.547, 12.381], [0.503, 4.879, 10.139], [2.026, 5.938, 6.284], [9.871, 1.9, 11.239], [1.861, 3.404, 17.371], [6.729, 3.682, 9.329], [6.88, 1.986, 5.427], [7.811, 8.13, 5.662], [4.512, 8.522, 9.108], [0.859, 4.606, 8.58], [2.085, 1.923, 10.673], [0.908, 2.056, 11.77], [1.22, 8.806, 6.774], [1.233, 4.95, 11.589], [5.189, 5.433, 10.606], [9.922, 4.499, 6.037], [8.8, 5.603, 5.642], [1.813, 5.718, 7.885], [5.887, 7.891, 8.589], [0.043, 7.51, 12.181], [1.291, 2.194, 16.486], [6.734, 8.464, 12.872], [4.932, 5.23, 8.04], [3.539, 5.602, 5.819], [1.879, 9.687, 11.002], [1.037, 0.873, 12.87], [0.9, 5.006, 5.521], [4.836, 9.586, 10.27], [0.8, 9.137, 9.878], [7.791, 8.137, 10.307], [8.984, 7.553, 12.528], [4.967, 3.49, 6.126], [1.839, 7.519, 6.031], [0.696, 8.675, 13.079], [8.409, 1.913, 6.003], [7.998, 6.759, 7.878], [3.024, 1.074, 8.365], [6.248, 5.254, 23.057], [7.36, 3.504, 22.767], [1.943, 0.023, 19.996], [10.081, 0.002, 22.569], [0.842, 5.305, 20.873], [7.691, 1.755, 24.581], [2.243, 10.457, 17.999], [4.882, 1.752, 24.533], [10.08, 3.497, 22.565], [3.584, 0.001, 24.156], [7.492, 6.609, 14.943], [2.112, 0.001, 22.764], [7.362, 0.006, 22.767], [7.155, 8.533, 18.956], [0.997, 1.751, 23.046], [8.86, 5.217, 20.824], [0.998, 8.752, 23.049], [2.44, 8.752, 24.579], [2.439, 1.754, 24.572], [8.836, 3.502, 24.154], [0.998, 5.25, 23.047], [1.95, 5.544, 19.152], [0.838, 1.611, 20.946], [7.482, 10.462, 19.605], [6.249, 8.756, 23.055], [5.942, 8.586, 20.859], [9.915, 7.044, 20.414], [5.976, 3.671, 19.012], [4.832, 0.004, 22.573], [4.632, 6.915, 20.399], [4.631, 3.229, 20.463], [8.836, 0.004, 24.156], [7.693, 5.253, 24.583], [10.092, 3.47, 20.365], [10.134, 1.752, 24.525], [4.883, 5.253, 24.532], [2.11, 7.002, 22.765], [6.246, 1.755, 23.056], [5.988, 6.771, 18.919], [3.61, 1.478, 20.041], [3.585, 7.001, 24.157], [3.582, 3.502, 24.156], [9.324, 10.484, 20.631], [10.079, 7.0, 22.565], [4.882, 8.751, 24.529], [6.218, 10.363, 14.836], [2.439, 5.251, 24.578], [0.599, 6.967, 18.797], [5.974, 1.76, 20.984], [8.838, 7.002, 24.157], [7.692, 8.758, 24.582], [5.362, 9.797, 18.391], [6.678, 8.481, 15.28], [3.306, 6.991, 18.89], [4.831, 7.002, 22.572], [10.134, 5.25, 24.522], [4.831, 3.502, 22.573], [2.111, 3.503, 22.76], [10.134, 8.747, 24.525], [8.779, 3.865, 18.674], [1.199, 3.475, 18.912], [3.445, 9.292, 20.452], [10.39, 0.053, 18.974], [5.113, 10.449, 20.301], [6.009, 5.318, 21.007], [7.36, 7.005, 22.772], [0.365, 0.395, 17.072], [7.382, 5.211, 19.495], [8.482, 6.81, 18.814], [8.61, 8.566, 20.557], [3.55, 4.972, 20.362], [0.695, 8.967, 20.918], [1.733, 5.022, 17.063], [4.896, 4.414, 14.7], [3.507, 3.188, 17.5], [4.844, 9.575, 12.375], [6.257, 2.655, 16.435], [5.793, 6.005, 13.723], [4.945, 7.554, 15.117], [7.666, 1.938, 18.359], [5.171, 4.407, 16.807], [7.62, 8.654, 16.988], [7.832, 1.72, 14.628], [8.468, 10.172, 11.815], [2.784, 8.131, 16.76], [0.466, 9.201, 16.16], [9.693, 6.884, 16.529], [8.795, 1.966, 20.447], [9.037, 1.221, 16.722], [4.308, 0.861, 16.527]]}, "structure_after_r2SCAN": {"cell_angstrom": [10.5, 10.5, 30.0], "elements": "Si O Si Si Si O O O O Si O O Si O O O O O Si O O Si O O Si Si O Si O Si O O O O Si O O Si O Si O O O Si Si O Si Si Si O Si O O O Si O O O O O O O O Si O O O O O Si O O Hf O Hf O O O O O O Hf O O O Hf Hf O Hf O O Hf Hf Hf O O Hf O Hf O O Hf Hf Hf O Hf O O O Hf O O Hf Hf Hf O O O O O O Hf O O Hf O O O O O O O O O O Hf O O Hf Hf O O O O O O O Bi O Bi O Bi Bi O Ba O Ba O Ba O O Ba", "tags": "000010011100010000011100110110011101101110000110110000111001101111001000221212122212212122222111211121122122221122122121122111222221111112111111111111111111111111", "positions_angstrom": [[8.664, 9.329, 6.411], [10.185, 8.838, 6.35], [7.684, 6.596, 6.264], [7.259, 2.282, 8.69], [8.047, 8.463, 11.802], [2.057, 10.131, 6.332], [5.978, 1.662, 7.896], [2.733, 5.354, 11.304], [4.154, 7.42, 12.184], [2.767, 2.361, 9.268], [9.453, 3.037, 5.417], [3.985, 9.291, 7.807], [4.941, 5.082, 6.437], [10.088, 10.192, 9.801], [10.035, 4.465, 7.666], [1.264, 8.725, 8.395], [8.048, 9.364, 7.931], [1.68, 3.224, 8.463], [7.469, 8.053, 8.73], [3.252, 10.05, 13.379], [3.535, 7.325, 9.62], [1.896, 9.956, 12.558], [6.226, 5.941, 5.921], [8.746, 0.332, 5.8], [5.232, 4.37, 9.371], [3.884, 6.448, 10.943], [8.416, 2.32, 7.574], [9.014, 0.588, 10.623], [4.119, 3.199, 9.57], [5.539, 1.998, 6.35], [4.389, 0.881, 6.08], [0.586, 6.029, 12.611], [0.385, 7.777, 10.664], [7.782, 1.272, 9.843], [3.386, 0.126, 7.121], [1.0, 3.537, 12.369], [0.472, 4.877, 10.131], [2.026, 5.938, 6.284], [9.841, 1.841, 11.255], [1.728, 2.253, 17.038], [6.721, 3.678, 9.331], [6.88, 1.986, 5.427], [7.811, 8.13, 5.662], [4.512, 8.522, 9.108], [0.859, 4.606, 8.58], [2.058, 1.949, 10.659], [0.884, 2.042, 11.761], [1.22, 8.806, 6.774], [1.206, 4.943, 11.585], [5.155, 5.447, 10.582], [9.922, 4.499, 6.037], [8.8, 5.603, 5.642], [1.813, 5.718, 7.885], [5.887, 7.891, 8.589], [0.248, 7.563, 12.271], [1.182, 1.049, 16.132], [6.786, 7.976, 12.64], [4.932, 5.23, 8.04], [3.539, 5.602, 5.819], [1.961, 9.763, 10.906], [1.064, 0.84, 12.825], [0.9, 5.006, 5.521], [4.854, 9.575, 10.262], [0.84, 9.132, 9.891], [7.987, 8.027, 10.249], [9.221, 7.801, 12.67], [4.967, 3.49, 6.126], [1.839, 7.519, 6.031], [1.096, 8.65, 13.083], [8.409, 1.913, 6.003], [7.998, 6.759, 7.878], [3.024, 1.074, 8.365], [6.222, 4.013, 22.792], [7.333, 2.263, 22.502], [1.905, -1.126, 19.741], [10.054, -1.24, 22.304], [0.816, 4.059, 20.591], [7.664, 0.514, 24.316], [2.227, 9.46, 17.745], [4.855, 0.51, 24.268], [10.054, 2.256, 22.3], [3.557, -1.24, 23.891], [7.533, 5.836, 14.465], [2.085, -1.241, 22.499], [7.335, -1.235, 22.502], [7.154, 7.294, 18.696], [0.97, 0.51, 22.781], [8.834, 3.975, 20.569], [0.972, 7.51, 22.784], [2.413, 7.511, 24.314], [2.412, 0.513, 24.307], [8.809, 2.26, 23.889], [0.971, 4.009, 22.782], [1.925, 4.291, 18.88], [0.801, 0.425, 20.684], [7.458, 9.209, 19.378], [6.222, 7.514, 22.79], [5.887, 7.348, 20.581], [9.921, 5.818, 20.156], [5.892, 2.511, 18.727], [4.806, -1.237, 22.308], [4.652, 5.618, 20.153], [4.609, 2.009, 20.215], [8.809, -1.238, 23.891], [7.666, 4.011, 24.318], [10.064, 2.232, 20.097], [10.107, 0.511, 24.26], [4.856, 4.012, 24.267], [2.084, 5.76, 22.5], [6.219, 0.513, 22.791], [6.002, 5.541, 18.645], [3.575, 0.279, 19.8], [3.558, 5.759, 23.892], [3.555, 2.26, 23.891], [9.298, 9.204, 20.381], [10.052, 5.759, 22.3], [4.855, 7.51, 24.264], [6.398, 9.606, 14.723], [2.412, 4.01, 24.313], [0.65, 5.783, 18.574], [5.96, 0.53, 20.693], [8.811, 5.76, 23.892], [7.665, 7.516, 24.318], [5.34, 8.567, 18.102], [6.863, 7.705, 15.071], [3.354, 5.654, 18.625], [4.804, 5.76, 22.307], [10.107, 4.008, 24.257], [4.804, 2.26, 22.308], [2.084, 2.262, 22.496], [10.107, 7.505, 24.26], [8.719, 2.608, 18.405], [1.107, 2.248, 18.598], [3.377, 8.094, 20.091], [10.396, -1.215, 18.739], [5.073, 9.209, 20.022], [6.0, 4.077, 20.734], [7.334, 5.764, 22.507], [0.347, -0.77, 16.847], [7.396, 3.984, 19.217], [8.506, 5.572, 18.524], [8.564, 7.296, 20.305], [3.498, 3.712, 20.138], [0.641, 7.727, 20.665], [1.535, 3.857, 16.761], [4.884, 3.746, 14.506], [3.38, 2.123, 17.188], [5.081, 9.419, 12.371], [6.165, 1.786, 16.077], [5.648, 5.38, 13.551], [5.06, 6.919, 15.042], [7.576, 0.683, 18.202], [5.05, 3.43, 16.625], [7.768, 7.574, 16.786], [7.985, 1.046, 14.58], [8.321, 10.118, 11.775], [2.995, 7.171, 16.797], [0.511, 8.041, 15.952], [9.809, 5.777, 16.276], [8.772, 0.704, 20.124], [9.0, 0.071, 16.601], [4.318, -0.104, 16.206]]}, "run_times": ["melt and quench of 2 cells with the learned potential PET-MAD, 64 runs (162 atoms): 2,281 to 5,493 s each on 4 vCPUs (AMD EPYC, Intel Xeon).", "r²SCAN relaxation, 128 runs (162 atoms): 98 to 1,058 s each on 16 vCPUs (AMD EPYC, Intel Xeon).", "HSE06 single point, 4 runs (162 atoms): 398 to 1,083 s each on 16 vCPUs (AMD EPYC, Intel Xeon)."]}